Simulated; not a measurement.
{"formula": "Ca3Hf2ZrP6", "space_group": "C2/m", "property": "band gap", "method": {"name": "HSE06, without phonons or spin–orbit coupling", "program": "dft", "known_error": "In our tests HSE06 closed several narrow gaps, of up to 0.3 eV, and an optical one of 0.75 eV. A zero can also be false where the real crystal has a lower symmetry."}, "values": {"band_gap_eV": 0.0}, "structure": {"cell": {"a": 6.655, "b": 11.525, "c": 6.954, "beta": 108.6}, "sites": [["Ca", "2a", 0, 0, 0], ["Ca", "4g", 0, 0.3341, 0], ["Hf", "4h", 0, 0.1668, 0.5], ["Zr", "2d", 0, 0.5, 0.5], ["P", "4i", 0.2385, 0, 0.7224], ["P", "8j", 0.2422, 0.3322, 0.7227]], "relaxed_in": "r²SCAN", "starting_structure": "a calculated one from the Alexandria database"}, "ground_state": {"method": "r²SCAN", "program": "dft", "energy_above_hull_meV_per_atom": 0, "band_gap_eV": 0.0, "band_gap_with_spin_orbit_eV": 0.0, "magnetic_order": "none"}, "run_times": {"this_property": ["HSE06 single point with band energies (12 atoms, 63 k-points, bands at 5 k-points): 28 s on 16 vCPUs (AMD EPYC)."]}}